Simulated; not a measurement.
{"formula": "Ca3N2", "space_group": "R-3c", "property": "refractive index and optical absorption", "method": {"name": "r²SCAN by independent particles, moved to HSE06's gap, without excitons, local fields, phonons or spin–orbit coupling", "program": "dft", "known_error": "In our tests on 54 crystals with direct gaps over 1.2 eV, it missed the refractive index measured below the gap by 3% on average, while Abbe numbers were about a quarter too high, and absorption near the edge was often only half the measured."}, "notes": ["The onsets share the error of HSE06's gap. In our tests on 150 semiconductors to which it gave 1 to 4 eV, HSE06 missed the measured gap by 0.3 eV on average, and was up to about 1 eV too narrow in ionic ones.", "The remaining notes are on the crystal's structure and ground state.", "A real form can lie above another if it is made at high pressure or temperature. DFT can also misrank two forms, as r²SCAN puts rutile above anatase, and hcp Co above bcc.", "The gap in r²SCAN is typically 20 to 30% too narrow, by our tests."], "caution": "Some of these results are doubtful; see the notes after them.", "structure": {"cell": {"a": 6.162, "c": 16.507}, "sites": [["Ca", "18e", 0.2991, 0, 0.25], ["N", "12c", 0, 0, 0.1461]], "relaxed_in": "r²SCAN", "starting_structure": "a calculated one from the Materials Project"}, "values": {"refractive_index_at_long_wavelengths": 2.39, "electronic_permittivity": 5.71, "refractive_index_at_589_nm": 2.71, "refractive_index_at_589_nm_by_polarisation": {"across c": 2.54, "along c": 3.02}, "birefringence_at_long_wavelengths": 0.211, "birefringence_at_589_nm": 0.48, "abbe_number": null, "onset_of_direct_absorption_at_1_per_μm_eV": 1.85, "onset_above_band_gap_eV": 0.14, "onset_of_direct_absorption_at_10_per_μm_eV": 2.77, "direct_absorption_at_589_nm_per_μm": 4.1, "efficiency_of_an_ideal_solar_cell_0.5_μm_thick_by_direct_absorption_percent": 23.4}, "ground_state": {"method": "r²SCAN", "program": "dft", "energy_above_hull_meV_per_atom": 17, "magnetic_order": "none"}, "notes_on_the_results": {"notes": ["Every transition is moved up by 0.44 eV, which makes the least direct gap 1.83 eV, as in HSE06. The band gap in HSE06 is 1.72 eV, and without phonons nothing is absorbed between the two.", "The transition across r²SCAN's least direct gap, at Γ, is allowed: its Kane energy 2|p|²/m is 2.70 eV, as a mean over polarisations (1.3 across c and 5.5 along c). That is summed over the 3 transitions within about 0.03 eV of the lowest.", "The polarisations' onsets lie close together: their spread, from where one reaches 1 per μm to where all do, is 0.03 eV.", "Up to 9 eV, the mean ε₂, smoothed, has peaks of 7.3 at 3.8 eV, 6.5 at 4.6 eV and 6.4 at 5.4 eV.", "Light of 589 nm lies above the direct gap, so the index there is the real part of a complex one, which we haven't tested and which can change fast with the wavelength. The mean index rises by 0.0588 from 656 to 486 nm, for an Abbe number of 29.1, which doesn't count, since the crystal absorbs at or near those wavelengths.", "Sunlight (AM1.5G) offers 22.0 mA/cm² above the band gap of 1.72 eV, of which a film 500 nm thick on a mirror, with no reflection at its front, absorbs 18.0 by direct transitions. With only the radiative loss of a perfect absorber with that gap, a film's efficiency would be 23.4%.", "The remaining notes are on the crystal's structure and ground state.", "The crystal lies 17 meV per atom above another structure of this formula, one from the Materials Project in space group Ia-3."]}, "run_times": {"this_property": ["HSE06 single point with band energies (10 atoms, 108 k-points, bands at 1 k-point): 20 s on 16 vCPUs (AMD EPYC).", "r²SCAN single point with independent-particle optics, 2 runs (10 atoms, 98 k-points): 6 s (1 k-point for the optics, 45 empty bands) and 1.8 min (67 empty bands) on 4 vCPUs (AMD EPYC).", "Together these used 13 vCPU-minutes."]}}